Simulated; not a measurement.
{"formula": "BaMg9Au2", "space_group": "I4_1/amd", "property": "optical response and colour of a metal", "method": {"name": "r²SCAN", "program": "dft", "known_error": "In our tests on 21 metals, its reflectance near 633 nm missed the measured one by 4 percentage points in the median, but by 19 to 28 in copper, TiN and AuAl₂, and in an earlier test by 38 in VN."}, "notes": ["The spectrum is that of independent particles, without local fields or spin–orbit coupling. The free electrons' damping isn't calculated, but taken as 0.1 eV. The transitions between bands are smeared by 0.1 eV, and their lifetimes, which would smooth peaks and dips, are left out.", "A reflectance is a flat surface's at normal incidence, and the colour is that of its mirror reflection in daylight. They and ε are means over polarisations. The film is free-standing and has that mean ε, and the sunlight is AM1.5G. The sphere is far smaller than the wavelength, and a value for a range is a mean over photon energy.", "The lowest plasmon is taken as the first energy at which ε₁ rises through zero with an ε₂ under 2, or under 5 if that zero is sharp. The strongest peak of energy loss can lie far higher. Over 8 eV ε₁ often grazes zero, so the plasmon can be many eV wide, and another zero could have counted. Its energy hasn't been tested against measurement."], "structure": {"origin_choice": 2, "cell": {"a": 11.986, "c": 7.77}, "sites": [["Ba", "4a", 0, 0.75, 0.125], ["Mg", "4b", 0, 0.25, 0.375], ["Mg", "32i", 0.124, 0.0499, 0.1958], ["Au", "8d", 0, 0, 0.5]], "relaxed_in": "r²SCAN", "starting_structure": "a calculated one from the Alexandria database"}, "values": {"unscreened_plasma_energy_of_free_electrons_eV": 3.07, "least_unscreened_plasma_energy_over_polarisations_eV": 2.16, "polarisation_of_plasmon_and_onset": "across c", "lowest_plasmon_eV": 9.6, "interband_onset_eV": null, "reflectance_percent": {"450 nm": 70, "550 nm": 69, "633 nm": 72, "650 nm": 73}, "permittivity_at_633_nm": {"ε1": -16, "ε2": 18}, "interband_ε2": {"0.5 eV": 97, "0.75 eV": 70, "1 eV": 53, "1.25 eV": 40, "1.5 eV": 31, "2 eV": 17, "3 eV": 7.3, "5 eV": 2.2}, "plasmonic_quality_−ε1/ε2_at_633_nm": 0.88, "colour_CIELAB": {"L*": 87, "a*": 2, "b*": 0, "C*": 2}, "sunlight_absorbed_by_an_opaque_piece_percent": 27, "daylight_through_a_10_nm_film_percent": 25, "width_of_hyperbolic_range_eV": 0.0, "absorption_of_a_small_sphere_in_water_um2_per_um3": {"400 to 700 nm": 15, "700 to 1350 nm": 3.5}, "mean_interband_ε2_from_800_to_2500_nm": 55}, "ground_state": {"method": "r²SCAN", "program": "dft", "energy_above_hull_meV_per_atom": 0, "magnetic_order": "none"}, "notes_on_the_results": {"notes": ["The free electrons' plasma energy is 3.07 eV (3.4 across c and 2.2 along c). The plasmon is given for light polarised across c, where the crystal conducts best. With the transitions between bands, the lowest plasmon lies at 9.60 eV, where that polarisation's ε₁ rises through zero and ε₂, with the free electrons' part, is 0.66.", "For light polarised across c, the ε₂ of the transitions between bands is already over 1 at 0.3 eV, the lowest energy that is looked at, so no onset is given. A clear window, in which it stays under 1 just above the plasmon, is looked for only where the plasmon lies under 5 eV.", "The absorption of a small sphere of it in water has no strong, clear peak between 0.5 and 5 eV, but rises to 231 μm² per μm³ by 5 eV. The sphere's plasmon needs ε₁ near −3.5 and a small ε₂.", "From 0.3 eV, the lowest energy that is looked at, to 0.89 eV, ε₁ is negative for one polarisation and positive for another. But to count as hyperbolic it has to be larger in size than ε₂ in both, and no such range is 0.05 eV wide. Within that stretch it comes nearest at 0.57 eV, where ε is −53 + 95i across c and 19 + 89i along c."]}, "run_times": {"this_property": ["r²SCAN single point with independent-particle optics (24 atoms, 108 k-points, 54-point k-mesh for the optics, 306 bands, k·p interpolation between the k-points): 86 s on 16 vCPUs (Intel Xeon)."]}}